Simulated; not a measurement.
{"formula": "Pd3Tl2S2", "space_group": "R-3m", "property": "surface energy and work function", "of": {"face": "(0 0 0 1)", "termination": "half a plane of Tl, with S at 0.75 Å beneath it as cut"}, "method": {"name": "r²SCAN on a slab", "program": "dft", "known_error": "In our r²SCAN tests, work functions were 0.2 eV too low on average and up to 0.7 (37 faces of 16 crystals), and five elements' mean surface energies within 21% of measurement; compounds' are untested."}, "notes": ["The surface stress is rough: in our test on one face of a metal, it went from 0.8 to 1.9 N/m with the mesh and the thickness.", "The cut leaves half of one plane on each side, and a face that ends in a whole plane can have very different values.", "The cut breaks 10.0 Pd–Tl (2.91 Å) and 6.7 Tl–S (3.11 Å) bonds per nm², for the two new faces together.", "The slab is bare and stoichiometric. A learned potential (PET-OMat) chose its cut and starting positions, from which r²SCAN relaxed it. A reconstruction may have been missed, and no other thickness was tried.", "The values leave out spin–orbit coupling."], "caution": "Some of these results are doubtful; see the notes after them.", "values": {"surface_energy_J_per_m2": 0.32, "work_function_eV": 4.57, "tensile_surface_stress_averaged_over_directions_N_per_m": 0.8, "outer_atoms_move_out_from_slab_middle_A": {"Tl": 0.17}}, "structure": {"cell": {"a": 5.887, "c": 14.14}, "sites": [["Pd", "9d", 0.5, 0, 0.5], ["Tl", "3a", 0, 0, 0], ["Tl", "3b", 0, 0, 0.5], ["S", "6c", 0, 0, 0.2802]], "relaxed_in": "r²SCAN", "starting_structure": "a calculated one from the Materials Project", "slab": {"atoms": 42, "thickness_A": 14.1, "surface_cell": {"a": 5.89, "b": 10.2, "gamma": 90.0}}}, "ground_state": {"method": "r²SCAN", "program": "dft", "energy_above_hull_meV_per_atom": 0, "magnetic_order": "none"}, "notes_on_the_results": {"notes": ["The atoms of so soft a crystal can stay where the learned potential left them, with forces under the limit, so the outer atoms' moves are unsure.", "Another cut of this face gives 0.33 J/m², as the mean of its two sides."]}, "run_times": {"this_property": ["The learned potential PET-OMat, first guess at the structure, which DFT may not use (7 atoms): 8 s on 4 vCPUs (Intel Xeon).", "The learned potential PET-OMat, screening and relaxations of candidate slabs, 3 runs (at most 112 atoms): from 56 s (1 face) to 5.8 min (12 faces) on 16 vCPUs, summing to 8.0 min.", "r²SCAN relaxation in a fixed cell (21 atoms, 49 k-points, cell with vacuum, 4 steps): 38 s on 4 vCPUs (Intel Xeon 6975P-C).", "r²SCAN relaxation in a fixed cell, 6 runs (cell with vacuum): from 44 s (21 atoms, 49 k-points, 5 steps) to 5.3 min (56 atoms, 28 k-points, 6 steps) on 16 vCPUs, summing to 14 min.", "r²SCAN single point, 4 runs: from 28 s (7 atoms, 1,400 k-points) to 2.1 min (7 atoms, 1,600 k-points) on 4 vCPUs, summing to 4.8 min.", "r²SCAN single point, 2 runs: 4 s (42 atoms, 60 k-points, cell with vacuum) and 4 s (14 atoms, 840 k-points) on one H100 GPU.", "r²SCAN single point, 8 runs: from 51 s (14 atoms, 840 k-points) to 2.7 min (56 atoms, 50 k-points, cell with vacuum) on 16 vCPUs (Intel Xeon), summing to 13 min.", "Together these used 9.9 vCPU-hours and 8 s of an H100.", "These runs were for 7 cuts of its faces together."]}}